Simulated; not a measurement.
{"formula": "Sr2VN3", "space_group": "C2/c", "property": "point defect", "of": {"defect": "W on V's site"}, "method": {"name": "HSE06 supercell at one k-point, with the atoms held where r²SCAN left them after a search in PBEsol, and corrected for its size", "program": "VASP 6.6.1, with our DFT code for the band gap and the permittivities, and pydefect 0.10.1 for the correction", "known_error": "Twenty donors' levels were 0.13 eV from measured ones on average, but the eight deeper than 0.1 eV were 0.3 off and the worst 1.2."}, "notes": ["Charges from +1 to −1 were calculated, in a supercell of 72 atoms whose images lie 10.2 Å apart. There, at one mean-value k-point, away from Γ, VASP relaxed ten defect structures with PBEsol, and then, with r²SCAN, the best at each charge that the defect held. A relaxation stops, often at its first step in the second functional, once it is predicted to gain under 4 meV more in the first or 8 meV in the second, and that gain is counted. One that runs out of steps may have up to 50 meV left. The size correction (after Kumagai and Oba) uses a static permittivity of 15 to 25 by axis.", "Only the nearest neighbours are listed, so longer bonds may be left out.", "Spin–orbit coupling is left out, though it is strong in the 5d shell of W, so any level or spin that involves that shell is less sure.", "The remaining notes are on the crystal's structure and ground state.", "The gap in r²SCAN is typically 20 to 30% too narrow, by our tests."], "caution": "Some of these results are doubtful; see the notes after them.", "structure": {"cell": {"a": 5.703, "b": 10.987, "c": 12.296, "beta": 90.75}, "sites": [["Sr", "8f", 0.2456, 0.1109, 0.4228], ["Sr", "8f", 0.2464, 0.1973, 0.8539], ["V", "8f", 0.2449, 0.4978, 0.3359], ["N", "4e", 0, 0.0237, 0.25], ["N", "4e", 0, 0.5516, 0.25], ["N", "8f", 0.2239, 0.3399, 0.3666], ["N", "8f", 0.2394, 0.0894, 0.0467]], "relaxed_in": "r²SCAN", "starting_structure": "a calculated one from the Materials Project"}, "values": {"host_band_gap_eV": 2.54, "stable_charges": [1, 0], "further_charges_may_be_stable": true, "transition_levels": [{"charges": "+1/0", "above_valence_band_eV": 2.36, "below_conduction_band_eV": 0.17}]}, "ground_state": {"method": "r²SCAN", "program": "our DFT code", "energy_above_hull_meV_per_atom": 0, "magnetic_order": "none"}, "notes_on_the_results": {"notes": ["VASP then ran HSE06 on three of the defect's structures and on the perfect cell, with the atoms held. Those are the states that were stable in r²SCAN or might become so, with any other spin that lay lowest in PBEsol but that neither of the two could hold, and the hybrid hasn't tested any other charge. The valence-band top is the perfect cell's highest level, moved by r²SCAN's step from its k-point to the true top, and the gap of 2.5 eV is HSE06's by our DFT code.", "As the Fermi level rises through the gap, the defect's charge goes from +1 to 0. (+1/0) lies 2.36 eV above the valence-band top and 0.17 eV below the conduction-band bottom. No negative state was found to be stable in the gap.", "Counting from the valence-band top, the study from r²SCAN's energies, in the same gap, has (+1/0) shallow, about 0.034 eV from the conduction-band bottom by a hydrogen-like model.", "At a charge of +1, it has 4 N at 1.84 to 1.89 Å, where V had 4 N at 1.76 to 1.84 Å. At a charge of 0, with one unpaired electron and 68% of the atoms' spin on one V, it has 4 N at 1.85 to 1.89 Å, where V had 4 N at 1.76 to 1.84 Å.", "At a charge of 0, HSE06 leaves a force of 1.6 eV/Å, net of any in the perfect cell, on an atom, so that state might gain up to some tenths of an eV by relaxing.", "Where W has a partly filled d or f shell, its levels are less sure, since its structures and spins come from semilocal functionals, and a hybrid too can misplace such a shell. At a charge of −1 the extra electrons spread widely from each of the search's usual starting structures that settled in PBEsol, whose conduction band lies too low. So four distorted starting structures were relaxed again at a k-point where that band lies 0.28 eV higher. None gave a settled structure with those electrons localised in the gap. A DX centre isn't ruled out.", "These further numbers aren't settled. Another state at a charge of 0 isn't counted, since a carrier has a wide orbital, which in so small a cell gains too much by exchange with itself. If it is counted, then by HSE06's own states, at +1 and 0, (+1/0) lies 0.31 eV below the conduction-band bottom. The energy of so spread an electron depends on the cell. At its one k-point, the perfect crystal's lowest empty level lies 0.05 eV above the conduction-band bottom, and the electron gains up to 0.11 eV by exchange with itself.", "HSE06 often makes so wide a gap too narrow, by a few tenths of an eV or, in the widest, by over 2 eV, so levels may lie further from one edge or both than is given, and one just inside the true gap may be missed."]}, "run_times": {"this_property": ["Our DFT code, r²SCAN single point (24 atoms, 30 k-points): 16 s on 4 vCPUs (AMD EPYC).", "Our DFT code, HSE06 single point with band energies (24 atoms, 30 k-points, bands at 5 k-points): 4.6 min on 16 vCPUs (AMD EPYC).", "Our DFT code, r²SCAN single point with band energies (24 atoms, 75 k-points, bands at 4 k-points): 12 s on 16 vCPUs (AMD EPYC).", "Our DFT code, r²SCAN DFPT Γ-point phonons, permittivity and Born charges with their ground state (24 atoms, 48 k-points, further k-points of its own for the field's response): 99 s on 16 vCPUs (AMD EPYC).", "pydefect, finite-size charge corrections, 15 runs: 2 to 3 s each on 4 vCPUs (AMD EPYC), summing to 36 s.", "Its runs, timed or not, include those on the perfect crystal, and the semilocal search for the defect's structures."]}}